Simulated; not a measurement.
{"formula": "Hf4GaAlC2", "space_group": "P-6m2", "property": "optical response and colour of a metal", "method": {"name": "r²SCAN", "program": "dft", "known_error": "In our tests on 21 metals, its reflectance near 633 nm missed the measured one by 4 percentage points in the median, but by 19 to 28 in copper, TiN and AuAl₂, and in an earlier test by 38 in VN."}, "notes": ["The spectrum is that of independent particles, without local fields or spin–orbit coupling. The free electrons' damping isn't calculated, but taken as 0.1 eV. The transitions between bands are smeared by 0.1 eV, and their lifetimes, which would smooth peaks and dips, are left out.", "A reflectance is a flat surface's at normal incidence, and the colour is that of its mirror reflection in daylight. They and ε are means over polarisations. The film is free-standing and has that mean ε, and the sunlight is AM1.5G. The sphere is far smaller than the wavelength, and a value for a range is a mean over photon energy. The dip is the lowest clear local minimum from 390 to 750 nm, and its place is only rough.", "The lowest plasmon is taken as the first energy at which ε₁ rises through zero with an ε₂ under 2, or under 5 if that zero is sharp. The strongest peak of energy loss can lie far higher. Over 8 eV ε₁ often grazes zero, so the plasmon can be many eV wide, and another zero could have counted. Its energy hasn't been tested against measurement."], "values": {"unscreened_plasma_energy_of_free_electrons_eV": 4.26, "least_unscreened_plasma_energy_over_polarisations_eV": 2.14, "polarisation_of_plasmon_and_onset": "across c", "lowest_plasmon_eV": 17.76, "interband_onset_eV": null, "reflectance_percent": {"450 nm": 42, "550 nm": 46, "633 nm": 50, "650 nm": 51}, "permittivity_at_633_nm": {"ε1": 0.98, "ε2": 17}, "dip_in_reflectance": {"wavelength_nm": 480, "reflectance_percent": 40}, "interband_ε2": {"0.5 eV": 26, "0.75 eV": 19, "1 eV": 18, "1.25 eV": 16, "1.5 eV": 18, "2 eV": 16, "3 eV": 14, "5 eV": 8.6}, "colour_CIELAB": {"L*": 74, "a*": 2, "b*": 5, "C*": 5}, "sunlight_absorbed_by_an_opaque_piece_percent": 49, "daylight_through_a_10_nm_film_percent": 31, "width_of_hyperbolic_range_eV": 0.0, "absorption_of_a_small_sphere_in_water_um2_per_um3": {"400 to 700 nm": 15, "700 to 1350 nm": 6.0}, "mean_interband_ε2_from_800_to_2500_nm": 18}, "structure": {"cell": {"a": 3.272, "c": 14.127}, "sites": [["Hf", "2g", 0, 0, 0.3352], ["Hf", "2h", "1/3", "2/3", 0.1586], ["Ga", "1a", 0, 0, 0], ["Al", "1d", "1/3", "2/3", 0.5], ["C", "2i", "2/3", "1/3", 0.2464]], "relaxed_in": "r²SCAN", "starting_structure": "a calculated one, made by putting other elements into a structure from the Materials Project or the Crystallography Open Database and relaxing it with the learned potential PET-OMat"}, "ground_state": {"method": "r²SCAN", "program": "dft", "energy_above_hull_meV_per_atom": 27, "magnetic_order": "none"}, "notes_on_the_results": {"notes": ["The free electrons' plasma energy is 4.26 eV (5.0 across c and 2.1 along c). The plasmon is given for light polarised across c, where the crystal conducts best. That polarisation's ε₁ first rises through zero at 1.36 eV, but with an ε₂ of 17 that is too damped to count as a plasmon. The lowest zero that is sharp, or has little loss, is the plasmon at 17.76 eV.", "Up to 8 eV, the mean ε₂ of the transitions between bands has a local peak of 23 at 1.7 eV. For light polarised across c, the ε₂ of the transitions between bands is already over 1 at 0.3 eV, the lowest energy that is looked at, so no onset is given. A clear window, in which it stays under 1 just above the plasmon, is looked for only where the plasmon lies under 5 eV.", "At 633 nm, depending on the polarisation, it reflects 49% across c and 52% along c, a contrast of 3 points.", "The absorption of a small sphere of it in water has no strong, clear peak between 0.5 and 5 eV, but rises to 55 μm² per μm³ by 5 eV. The sphere's plasmon needs ε₁ near −3.5 and a small ε₂.", "From 0.49 eV to 1.36 eV, ε₁ is negative for one polarisation and positive for another, and that is the widest of several such stretches. But to count as hyperbolic it has to be larger in size than ε₂ in both, and no such range is 0.05 eV wide. Within that stretch it comes nearest at 0.92 eV, where ε is −11 + 23i across c and 7.5 + 16i along c."]}, "run_times": {"this_property": ["r²SCAN single point with independent-particle optics (8 atoms, 507 k-points, 126 bands, k·p interpolation between the k-points): 97 s on 4 vCPUs (AMD EPYC)."]}}